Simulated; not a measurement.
{"formula": "AgCl", "space_group": "Fm-3m", "property": "the electronic and static permittivities, Born charges and optical vibrations at Γ", "method": {"name": "the dielectric response, starting from the crystal as relaxed in BLYP", "program": "our DFT code", "run_in": "BLYP", "as_run": ["Our DFT code calculated the response to a field and the vibrations at Γ by perturbation theory in BLYP, for the relaxed crystal."], "by_quantity": ["birefringence: BLYP, of the electrons alone, at long wavelengths; in size", "refractive index: BLYP, of the electrons alone, at long wavelengths"], "in_general": "Perturbation theory gives the electronic permittivity and, except in most magnets, the Born charges. Where it can't take the ground state's functional, another stands in. Harmonic vibrations give the ions' part. Against measurements, r²SCAN's electronic permittivity was typically 5% off (HSE06's 2%), at worst 31% high or 66% low, and the top frequency 3%. Across 120 crystals, r²SCAN's static permittivity was typically 4% off below 20, and 21% above. Our DFT code gives the electrons' response and force constants. A repeat uses VASP. Our own scripts take slopes where runs give only forces or Berry phases, impose symmetry and sum rules, find the modes, and apply Gonze and Lee's formulas."}, "notes": ["Our DFT code calculated the response to a field and the vibrations at Γ by perturbation theory in BLYP, for the relaxed crystal."], "values": {"electronic_permittivity": 4.71, "static_permittivity": 20.7, "refractive_index": 2.17, "birefringence": 0, "lowest_optical_vibration_at_Γ_in_cm⁻¹": 74, "highest_vibration_at_Γ_without_the_longitudinal_shift_in_cm⁻¹": 74, "highest_vibration_at_Γ_with_the_longitudinal_shift_in_cm⁻¹": 154}, "structure": {"cell": {"a": 5.759}, "sites": [["Ag", "4a", 0, 0, 0], ["Cl", "4b", 0.5, 0.5, 0.5]], "relaxed_in": "BLYP", "starting_structure": "a measured one from the Crystallography Open Database"}, "notes_on_the_results": {"notes": ["Electronic permittivity ε∞, with the ions held: 4.71. Well below the gap and above the vibrations, the mean gives a refractive index of 2.170.", "Born charges in e, as means over directions: Ag +1.50, Cl −1.50.", "Static permittivity, with the ions free and the cell held: 20.7. The ions' part comes from the vibration at 74 cm⁻¹, whose kinetic energy is 75% Cl and 25% Ag.", "Optical vibrations at Γ, without the longitudinal shift, in cm⁻¹: 74* (×3). Those marked * are infrared-active. With the field that a long polar wave brings, the highest frequency in any direction is 154 cm⁻¹."]}, "run_times": {"this_calculation": ["Our DFT code, BLYP DFPT Γ-point phonons, permittivity and Born charges with their ground state (2 atoms, 7×7×7 k-mesh, 8×8×8 k-mesh for the field's response in a reduced basis): 11 s on 4 vCPUs (Intel Xeon)."]}}